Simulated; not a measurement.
{"compound": "Pb(C12H28NP2Te2)2", "formula": "C24H56N2P4PbTe4", "g_per_mol": 1214.2, "ligands_with_charges_guessed_from_their_bond_lengths": {"C12H28NP2Te2": "CC(C)P(=[Te])(N=P([Te-])(C(C)C)C(C)C)C(C)C, bound by 2 Te"}, "crystal": "The start is a measured structure (at 173 K, Jamie S. Ritch et al., 2010, doi:10.1021/ic9021728; COD 4314722). As it's used here, it's in C2/c and is made of molecules, with 4 C24H56N2P4PbTe4 in a primitive cell.", "method": "Plane-wave PAW DFT in VASP 6.6.1, at 520 eV, without spin–orbit coupling. rev-vdW-DF2 relaxed the crystal, with its cell and in its starting symmetry unless a mode at Γ proved clearly unstable, and the free molecule. r²SCAN-D4, r²SCAN+rVV10 and, in all but the dearest crystals, PBE0-D4 are single points on those structures. The compound is taken to stay this crystal and to evaporate whole: melting, other crystal forms, the loss of a ligand and decomposition weren't calculated, so a value doesn't show that it can be sublimed. Each molecule is in a cube that keeps it over 9 Å from its images, with a dipole correction. The crystal's k-mesh is 2×1×1 for its energies, in a primitive cell of 9.7×18.2×23.0 Å, and repeats over at least 10.5 Å for its relaxation. PBE0's exact exchange is cut off at 7 Å in both phases. No larger or smaller molecule was tried in the vapour. Its vibrations weren't calculated, so it has no vapour pressure, and the crystal's stability is untested.", "known_errors": ["In a check against measurements, rev-vdW-DF2 met our marks for enthalpies and temperatures, but missed our mark for changes between like compounds. They're mostly halides, carbonyls, cyclopentadienyls and β-diketonates, with no amide or alkoxide. Some vibrations, single points and gases' shapes were redone after its first scores.", "On 69 measured crystals the enthalpy's mean error was 13% in rev-vdW-DF2, 13% in r²SCAN-D4, 19% in r²SCAN+rVV10 and 11% in PBE0-D4, with biases of +8%, +3%, +17% and +3%. Part of that is the measurements', as two of one compound differ by 13% on average, in the 39 that have several. In rev-vdW-DF2 the change between 92 like pairs was off by 14 kJ/mol (81% of its mean size), with the right sign in 40 of the 53 changes of 10 kJ/mol or more.", "On 29, the kelvins at which a measured pressure is reached were off by 8%, 12%, 8% and 12%, in that order of methods, and the pressures by a mean 1.0, 1.6, 1.0 and 1.7 powers of ten. For the 16 metal-organics, hypothetical packings included, log10 of the calculated pressure over the measured one averaged +1.2, +1.9, +0.1 and +2.4, and 9 M(acac)3's entropies of sublimation were 12 to 20% too high, which r²SCAN+rVV10's high enthalpies offset.", "Hypothetical packings were off by 24% in 25 enthalpies and 15% in 6 temperatures, in rev-vdW-DF2. The worst temperature, ZrBr4's, was off by -44%.", "A second DFT program, our DFT code, repeated 44 early crystals' static energies on the same structures. It differed by a mean 1.5% in r²SCAN+rVV10, but was always lower in rev-vdW-DF2: by 4 to 7% for compounds with carbon, and by up to 18% for halides.", "In small crystals, 680 eV (six tested) or finer grids (five) moved the static energies by 0.6% at most. Another 3 Å on the least vacuum and the mesh's least repeat (eleven) moved them by up to 0.3%, or 2% in SbI3. A larger cell for the vibrations moved six crystals' entropies by up to 1.6%, and their lowest optical modes by up to 7%, but in 39 whose first cell had forces of over 0.04 eV/Å it moved the entropy by up to 6%, and in 17 of those a low mode by 10 to 58%. ", "For a random 30 early molecules of over 35 atoms, a longer search of the gas's shapes, from another seed, gained at most 0.6 kJ/mol (0.3% of the static energy). "], "spin": {"net_unpaired_electrons": "0", "about": "No other spin of the crystal's own molecule was calculated."}, "sublimation": [{"change": "Pb(C12H28NP2Te2)2, crystal → Pb(C12H28NP2Te2)2, gas", "static_energy_kJ_per_mol": {"rev-vdW-DF2": 233.5, "r²SCAN-D4": 202.3, "r²SCAN+rVV10": 233.0, "PBE0-D4": 209.3, "range": "31.2 kJ/mol, 14% of their mean size"}, "enthalpy_at_298_K_kJ_per_mol_guessed_as_2RT_less": {"rev-vdW-DF2": 228.6, "r²SCAN-D4": 197.4, "r²SCAN+rVV10": 228.1, "PBE0-D4": 204.4, "range": "31.2 kJ/mol, 15% of their mean size"}}], "parts_of_the_first_static_energy_kJ_per_mol": {"parting_the_rigid_molecules_in_rev-vdW-DF2": 263.7, "their_relaxing_in_the_gas_in_rev-vdW-DF2": -30.2, "the_D4_term_of_r²SCAN-D4": 141.5, "the_D4_term_of_PBE0-D4": 233.2}, "in_rev-vdW-DF2": {"mean_bonds_Å": {"measured": {"Pb–Te": 3.133}, "relaxed_crystal": {"Pb–Te": 3.177}, "gas": {"Pb–Te": 3.127}}, "crystal": {"density_g_per_cm3": 2.139, "short_contacts_between_molecules_Å": {"H···H": 2.13, "C···H": 2.7, "Te···H": 3.03, "Pb···Te": 3.51}, "space_group": "C2/c", "hall_symbol": "-C 2yc", "cell_Å_and_degrees": [35.123, 9.719, 25.963, 90.0, 121.71, 90.0], "fractional_sites": "Pb 0.0670 0.1294 0.8550; Te 0.0456 0.2308 0.7182; Te 0.1598 0.0064 0.8867; Te 0.0874 0.1106 0.9906; Te 0.0974 0.4185 0.8601; P 0.5992 0.6157 0.6979; P 0.1395 0.8888 0.7919; P 0.1414 0.2906 0.0513; P 0.1198 0.5228 0.9601; N 0.6235 0.4751 0.7311; N 0.1410 0.4325 0.0204; C 0.5507 0.7038 0.5761; C 0.0355 0.9638 0.5992; C 0.6706 0.7018 0.6869; C 0.6697 0.7865 0.7785; C 0.7060 0.1888 0.8563; C 0.7279 0.3984 0.8199; C 0.0525 0.8106 0.7564; C 0.0952 0.6489 0.7298; C 0.2050 0.1003 0.1313; C 0.2109 0.1775 0.0426; C 0.1705 0.4230 0.1613; C 0.0872 0.4088 0.0869; C 0.0310 0.5249 0.9307; C 0.0575 0.7365 0.9023; C 0.2062 0.5746 0.9891; C 0.1719 0.7496 0.0252; C 0.5705 0.5765 0.6163; C 0.6413 0.7487 0.7114; C 0.6904 0.2971 0.8064; C 0.0986 0.7511 0.7769; C 0.1987 0.2194 0.0890; C 0.1320 0.3340 0.1135; C 0.0707 0.6208 0.9487; C 0.1633 0.6500 0.9744; H 0.5369 0.6742 0.5285; H 0.5760 0.7844 0.5874; H 0.0233 0.2481 0.5798; H 0.0080 0.0012 0.6043; H 0.0214 0.9341 0.5515; H 0.0502 0.8716 0.6275; H 0.6987 0.7742 0.7022; H 0.6521 0.6977 0.6371; H 0.6848 0.5991 0.7044; H 0.6923 0.8722 0.7844; H 0.6904 0.6989 0.8059; H 0.6491 0.8186 0.7969; H 0.7361 0.1365 0.8629; H 0.6805 0.1097 0.8461; H 0.7150 0.2379 0.8995; H 0.7569 0.3415 0.8253; H 0.7389 0.4549 0.8623; H 0.7172 0.4737 0.7831; H 0.0291 0.7249 0.7464; H 0.0395 0.8734 0.7151; H 0.0529 0.8752 0.7915; H 0.0690 0.5719 0.7196; H 0.0861 0.7029 0.6875; H 0.6265 0.0920 0.7455; H 0.2393 0.0600 0.1527; H 0.1816 0.0158 0.1056; H 0.1994 0.1309 0.1678; H 0.2470 0.1532 0.0659; H 0.2038 0.2600 0.0096; H 0.1919 0.0852 0.0175; H 0.1632 0.4561 0.1958; H 0.1742 0.5161 0.1401; H 0.2029 0.3686 0.1848; H 0.0816 0.4413 0.1230; H 0.0590 0.3429 0.0550; H 0.0870 0.5017 0.0625; H 0.0051 0.5803 0.9345; H 0.0405 0.4322 0.9592; H 0.0160 0.4906 0.8834; H 0.0284 0.7922 0.8975; H 0.0474 0.6931 0.8577; H 0.0845 0.8116 0.9151; H 0.2319 0.6496 0.9958; H 0.2004 0.5037 0.9526; H 0.2197 0.5147 0.0312; H 0.1833 0.6932 0.0678; H 0.1423 0.8115 0.0143; H 0.1985 0.8222 0.0329; H 0.5977 0.5340 0.6112; H 0.6212 0.8393 0.6857; H 0.6793 0.2466 0.7625; H 0.1116 0.6979 0.8207; H 0.2200 0.3077 0.1155; H 0.1306 0.2350 0.1336; H 0.0826 0.6655 0.9940; H 0.1502 0.7089 0.9318"}, "gas": {"Pb(C12H28NP2Te2)2": {"search": "The learned potential OrbMol-v2 relaxed 80 shaken starts, with any groups turned, and no other isomer tried. DFT relaxed the shape that it has in the crystal's start, and the potential's lowest. The second ended lower, by 8.5 kJ/mol.", "ligand_atoms_at_bonding_distance": "Pb has 4 Te", "dipole_D": 2.29, "structure_Å": "Pb -0.908 -0.726 0.538; Te -1.894 -1.060 -2.576; Te -0.639 2.270 0.541; Te 1.491 -1.565 -1.057; Te 0.587 0.020 3.288; P -2.042 1.205 -3.486; P -2.386 3.009 -1.056; P 3.485 -1.478 0.434; P 2.422 -1.598 3.284; N -2.433 2.438 -2.542; N 3.372 -1.735 2.006; C -0.163 0.652 -5.517; C 0.692 1.735 -3.396; C -3.380 2.438 -5.624; C -4.733 0.925 -4.121; C -4.229 3.591 1.011; C -4.331 1.291 -0.036; C -0.822 5.138 -1.922; C -3.324 5.479 -1.978; C 4.806 0.306 -1.313; C 3.424 1.303 0.553; C 6.029 -2.652 0.437; C 4.044 -4.173 0.077; C 0.805 -3.761 2.600; C 1.120 -3.353 5.078; C 4.208 0.216 4.394; C 4.600 -2.220 4.936; C -0.475 1.627 -4.379; C -3.371 1.158 -4.780; C -4.050 2.776 -0.272; C -2.152 4.840 -1.222; C 4.331 0.144 0.134; C 4.637 -2.787 -0.192; C 1.765 -3.283 3.692; C 3.546 -1.134 4.684; H 0.770 0.957 -6.018; H -0.957 0.619 -6.279; H -0.022 -0.366 -5.123; H 0.945 0.747 -2.978; H 1.582 2.123 -3.920; H 0.468 2.405 -2.553; H -4.213 2.399 -6.344; H -2.452 2.578 -6.196; H -3.528 3.322 -4.983; H -5.512 0.839 -4.895; H -4.991 1.772 -3.466; H -4.738 0.004 -3.519; H -5.231 3.402 1.430; H -4.136 4.674 0.844; H -3.484 3.293 1.765; H -5.386 1.151 0.251; H -3.706 0.911 0.790; H -4.129 0.678 -0.927; H -0.673 6.227 -1.988; H -0.827 4.729 -2.945; H 0.032 4.704 -1.380; H -3.140 6.559 -2.099; H -3.421 5.036 -2.981; H -4.284 5.361 -1.454; H 5.286 1.291 -1.433; H 3.951 0.262 -2.007; H 5.535 -0.461 -1.614; H 3.984 2.251 0.503; H 3.037 1.183 1.576; H 2.556 1.382 -0.123; H 6.679 -3.465 0.076; H 5.964 -2.730 1.533; H 6.518 -1.698 0.188; H 4.706 -4.950 -0.338; H 3.049 -4.286 -0.380; H 3.950 -4.345 1.161; H 0.551 -4.821 2.764; H 1.237 -3.661 1.593; H -0.130 -3.179 2.633; H 0.742 -4.372 5.260; H 0.269 -2.656 5.141; H 1.825 -3.108 5.887; H 4.842 0.511 5.246; H 3.462 1.007 4.227; H 4.848 0.145 3.500; H 5.203 -2.388 4.030; H 4.157 -3.180 5.239; H 5.278 -1.896 5.742; H -0.692 2.631 -4.791; H -3.123 0.287 -5.414; H -4.739 3.146 -1.056; H -2.112 5.225 -0.188; H 5.203 0.102 0.815; H 4.696 -2.625 -1.284; H 2.675 -3.914 3.665; H 2.886 -1.032 5.564"}}}, "run_times": ["r²SCAN single point on a molecule, to choose its spin, in VASP (91 atoms): 103 s on 32 vCPUs (AMD EPYC).", "rev-vdW-DF2 relaxation of a crystal and its cell in VASP (364 atoms): 6,346 s on 32 vCPUs (AMD EPYC).", "single points on a crystal, up to r²SCAN+rVV10, in VASP (364 atoms): 1,986 s on 32 vCPUs (AMD EPYC).", "single points on a crystal, up to PBE0, in VASP (364 atoms): 8,634 s on 32 vCPUs (Intel Xeon).", "rev-vdW-DF2 single point on a molecule in its crystal's shape, in VASP (91 atoms): 270 s on 32 vCPUs (AMD EPYC).", "a search of a molecule's shapes, with the learned potential OrbMol-v2 (91 atoms): 565 s on 8 vCPUs (Intel Xeon).", "rev-vdW-DF2 relaxation of a molecule in VASP, 2 runs (91 atoms): 1,194 to 2,524 s each on 32 vCPUs (AMD EPYC).", "single points on a molecule, up to r²SCAN+rVV10, in VASP (91 atoms): 947 s on 32 vCPUs (AMD EPYC).", "single points on a molecule, up to PBE0, in VASP (91 atoms): 2,918 s on 32 vCPUs (AMD EPYC)."]}